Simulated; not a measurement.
{"formula": "Y4CoRh", "space_group": "C2/c", "property": "magnetic moments under pressure", "method": {"name": "r²SCAN, from cells of slightly less and more volume with the shape and atoms relaxed, at 0 K", "program": "dft", "known_error": "In our tests of r²SCAN on three strongly magnetic metals, the net moment's fall with pressure was within 12% of the measured one in two of them, but three times too small in YFe₂, and in 29 crystals whose d ln m/d ln V was 1 or more, another meta-GGA found no magnetic order in half, and typically differed by a factor of two in the rest."}, "notes": ["The remaining notes are on the crystal's structure and ground state.", "r²SCAN puts the magnetic metals Cr, Fe and Co too low in energy beside many of their compounds, so one that has been made can seem unstable, most of all where that element is among its competing phases.", "r²SCAN can give a metal moments that are too large, or that the real one lacks, and can choose the wrong order."], "caution": "The crystal's structure or ground state is in some doubt; see the notes after the results.", "values": {"log_moment_slope_with_log_volume": 1.71, "hydrostatic_bulk_modulus_GPa": 56.4}, "structure": {"cell": {"a": 8.943, "b": 12.911, "c": 6.29, "beta": 124.55}, "sites": [["Y", "8f", 0.129, 0.1752, 0.099], ["Y", "8f", 0.1996, 0.4376, 0.2622], ["Co", "4e", 0, 1.0003, 0.25], ["Rh", "4e", 0, 0.6383, 0.25]], "relaxed_in": "r²SCAN", "starting_structure": "a calculated one from the Alexandria database"}, "ground_state": {"method": "r²SCAN", "program": "dft", "energy_above_hull_meV_per_atom": 63, "magnetic_order": "ferrimagnetic", "kind_of_order_is_decided_in_this_method": false}, "notes_on_the_results": {"notes": ["With 2% less and more volume (steps of 0.02 in ln V), and the shape and atoms relaxed, in the same magnetic order, the pressure changes by +1.16 and −1.09 GPa, which is a bulk modulus of 56.4 GPa. Each 1% of volume changes a by 0.38%, b by 0.35% and c by 0.41%, and the angles too.", "The integral of the spin density's size, which is 0.54 μB per atom, changes by −3.62% when squeezed and by +3.20% when stretched, so d ln m/d ln V is 1.71. The net moment changes by +0.035 and −0.024 μB per formula unit.", "The remaining notes are on the crystal's structure and ground state.", "The magnetic order is undecided, since the lowest states are too close to rank with confidence."]}, "run_times": {"this_property": ["r²SCAN relaxation in a fixed cell, 9 runs (12 atoms, 320 k-points, spin-polarised): from 1.7 min (2 steps) to 4.5 min (4 steps) on 16 vCPUs (Intel Xeon), summing to 25 min."]}}